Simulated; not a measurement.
{"formula": "Li2B4O7", "space_group": "I4_1cd", "property": "the elastic constants, and the bulk, shear and Young's moduli", "method": {"name": "small strains, starting from the crystal as relaxed in revPBE", "program": "our DFT code", "run_in": "revPBE", "as_run": ["Our DFT code strained the relaxed crystal, in revPBE."], "by_quantity": ["bulk modulus: revPBE, Hill's mean"], "in_general": "The cell is strained slightly along each independent direction, its atoms are relaxed, and the elastic constants are read from the stresses, in the ground state's own method and magnetic order. The moduli are Hill's means for a dense polycrystal at 0 K. They say how a perfect crystal gives at first, and nothing of when it yields or breaks. Our DFT code, VASP or ABINIT gives the forces and stresses, and our own scripts fit the constants to them. Outside our DFT code they also relax the atoms, and they correct VASP's stress for its cutoff."}, "notes": ["Our DFT code strained the relaxed crystal, in revPBE."], "structure": {"cell": {"a": 9.649, "c": 11.207}, "sites": [["Li", "16b", 0.1753, 0.1883, 0], ["B", "16b", 0.0425, 0.1143, 0.7568], ["B", "16b", 0.0727, 0.3305, 0.6227], ["O", "8a", 0, 0, 0.1833], ["O", "16b", 0.0682, 0.3483, 0.1012], ["O", "16b", 0.0806, 0.1712, 0.3247], ["O", "16b", 0.1191, 0.2238, 0.6931]], "relaxed_in": "revPBE", "starting_structure": "a measured one from the Crystallography Open Database"}, "values": {"bulk_modulus_in_GPa": 41, "shear_modulus_in_GPa": 40, "Young's_modulus_in_GPa": 91}, "notes_on_the_results": {"notes": ["Elastic constants in GPa (atoms relaxed under strains of about 1%, x along a and y in the plane of a and b): C₁₁ = 117, C₁₂ = 14.2, C₁₃ = 26.3, C₃₃ = 40.7, C₄₄ = 53.1, C₆₆ = 53.0.", "A polycrystal, by Hill's mean: bulk modulus 41.1 GPa, shear modulus 40.1 GPa, Young's modulus 90.7 GPa, Poisson's ratio 0.13."]}, "run_times": {"this_calculation": ["Our DFT code, revPBE relaxation in a fixed cell for the elastic constants, 5 runs (52 atoms, 45 k-points): from 9 s (1 step) to 1.8 min (7 steps) on 16 vCPUs, summing to 6.2 min."]}}